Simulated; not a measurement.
{"formula": "RbSr(CO3)F", "space_group": "P-6m2", "property": "Seebeck coefficient against doping and temperature", "of": {"carriers": "holes"}, "method": {"name": "Boltzmann equation at a constant relaxation time, on HSE06's bands with spin–orbit coupling, as our own script fitted them to its levels and r²SCAN's", "program": "The DFT code and BoltzTraP2 26.3.1", "known_error": "In our only tests with gaps over 1 eV in r²SCAN, on three oxides and TiCoSb, whose gaps reach 2.2 eV, it fell short of all 14 measured coefficients, typically by a third."}, "notes": ["BoltzTraP2 interpolated the bands from 60 k-points that symmetry leaves distinct, and misses further points near the edges by about 1 meV.", "Each mass is that of one parabolic band with as many holes and the same conductivity or Seebeck coefficient.", "While one sign of carrier conducts, the coefficient depends on how the relaxation time changes with energy, and not on its length. The second set of values has scattering in proportion to the density of states, which in doped crystals missed measurements by more, nearly always falling short, and sometimes had the wrong sign.", "The highest power factor is sought among the dopings of 10¹⁷ to 10²¹ per cm³ that give the coefficient the carriers' own sign, and leave the Fermi level within 0.5 eV of the gap.", "Doping only moves the Fermi level in the static crystal's bands, which is crude at 10²¹ per cm³. Phonon drag and polarons are left out, and whether the crystal can be so doped or so heated isn't calculated.", "The remaining notes are on the crystal's structure and ground state.", "The gap in r²SCAN is typically 20 to 30% too narrow, by our tests."], "caution": "Some of these results are doubtful; see the notes after them.", "values": {"net_doping_per_cm3": [1e+18, 1e+19, 1e+20, 1e+21], "seebeck_coefficient_microvolt_per_K": {"300 K": [662, 464, 265, 79], "600 K": [721, 522, 324, 129], "900 K": [753, 554, 356, 158]}, "seebeck_coefficient_with_scattering_by_density_of_states_microvolt_per_K": {"300 K": [651, 453, 255, 68], "600 K": [706, 507, 309, 111], "900 K": [733, 535, 336, 136]}, "seebeck_coefficient_by_axis_microvolt_per_K": {"a": {"300 K": [662, 464, 265, 79], "600 K": [721, 522, 324, 129], "900 K": [753, 554, 356, 158]}, "c": {"300 K": [575, 377, 185, 95], "600 K": [730, 533, 343, 216], "900 K": [863, 665, 471, 301]}}, "conductivity_over_relaxation_time_1e18_per_ohm_m_s": {"300 K": [0.013, 0.13, 1.3, 12], "600 K": [0.012, 0.12, 1.2, 11], "900 K": [0.011, 0.11, 1.1, 9.6]}, "conductivity_over_relaxation_time_by_axis_1e18_per_ohm_m_s": {"a": {"300 K": [0.02, 0.2, 2.0, 18], "600 K": [0.018, 0.18, 1.8, 16], "900 K": [0.016, 0.16, 1.6, 14]}, "c": {"300 K": [2.6e-06, 2.6e-05, 0.00022, 0.0011], "600 K": [1.6e-06, 1.6e-05, 0.00015, 0.0014], "900 K": [1.9e-06, 1.9e-05, 0.00019, 0.0021]}}, "fermi_level_below_the_valence_band_top_eV": {"300 K": [-0.15, -0.09, -0.02, 0.08], "600 K": [-0.33, -0.21, -0.09, 0.07], "900 K": [-0.54, -0.36, -0.18, 0.03]}, "conductivity_mass_in_electron_masses": {"300 K": [2.1, 2.1, 2.1, 2.3], "600 K": [2.4, 2.4, 2.4, 2.6], "900 K": [2.7, 2.7, 2.7, 2.9]}, "seebeck_mass_in_electron_masses": {"300 K": [3.7, 3.7, 3.6, 2.7], "600 K": [2.9, 2.9, 2.9, 2.5], "900 K": [2.5, 2.5, 2.5, 2.2]}, "highest_power_factor_over_relaxation_time_1e10_W_per_m_K2_s": {"300 K": 11, "600 K": 20, "900 K": 25}, "doping_at_that_power_factor_per_cm3": {"300 K": 3e+20, "600 K": 6e+20, "900 K": 7e+20}, "seebeck_coefficient_at_that_power_factor_microvolt_per_K": {"300 K": 171, "600 K": 176, "900 K": 184}, "gap_of_these_bands_eV": 5.96}, "structure": {"cell": {"a": 5.291, "c": 4.794}, "sites": [["Rb", "1a", 0, 0, 0], ["Sr", "1d", "1/3", "2/3", 0.5], ["C", "1f", "2/3", "1/3", 0.5], ["O", "3k", 0.8073, 0.1927, 0.5], ["F", "1c", "1/3", "2/3", 0]], "relaxed_in": "r²SCAN", "starting_structure": "a measured one from the Crystallography Open Database"}, "ground_state": {"method": "r²SCAN", "program": "dft", "energy_above_hull_meV_per_atom": 0, "magnetic_order": "none"}, "notes_on_the_results": {"notes": ["The bands are r²SCAN's, corrected by a fit to HSE06's own levels at 60 k-points. Near the edges the fit misses a point that is left out of it by about 1 meV, on average.", "The bands have a gap of 5.96 eV, against a gap of 4.77 eV in r²SCAN with spin–orbit coupling.", "Within 0.3 eV of their top, the valence bands have maxima at A (one valley). Valleys with a barrier of under 15 meV between them count as one.", "The values without an axis are for grains of all orientations side by side. It can conduct under 5% as well along c as it does at best, so the coefficient there is of little use."]}, "run_times": {"this_property": ["r²SCAN+SOC single point with band energies, 2 runs (7 atoms, 5×5×5 k-mesh): 7 s (bands at 40 k-points) and 9 s (bands at 52 k-points) on 16 vCPUs (AMD EPYC).", "r²SCAN+SOC single point with band energies (7 atoms, 5×5×5 k-mesh, bands at 12 k-points): 11 s on 4 vCPUs (AMD EPYC).", "Gaussian-process model of a hybrid's correction to the bands, 3 runs: 1 to 2 s each on 4 vCPUs (Intel Xeon), summing to 4 s.", "HSE06+SOC single point with band energies, 2 runs (7 atoms, 4×4×4 k-mesh, light settings): 75 s (bands at 20 k-points) and 1.8 min (bands at 28 k-points) on 16 vCPUs (AMD EPYC).", "BoltzTraP2, band interpolation and Boltzmann transport (7 atoms, 8 bands, 60 irreducible k-points): 4 s on 4 vCPUs (Intel Xeon).", "BoltzTraP2, band interpolation and search for valleys (7 atoms, 8 bands, 60 irreducible k-points): 3 s on 4 vCPUs (Intel Xeon).", "Together these used 55 vCPU-minutes."]}}